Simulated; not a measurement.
{"material": "amorphous SiO₂/largely crystalline HfO₂ with an oxide layer of 75% Y and 25% W", "family": "dipole layers between amorphous silica and largely crystalline hafnia", "design": {"dopant": "Y", "codopant": "W", "share": 25}, "added_cations_1e14_per_cm2": {"W": 1.81, "Y": 5.44}, "method": "Learned potentials made this structure. NEP89 quenched the two films, and PET-MAD relaxed them, and then, with every mass set to 25 u, melted the middle of the stack at 5000 K, held it at 3200 K for 4.5 ps, cooled it to 1400 K in 9 ps and then to 100 K, and relaxed it. r²SCAN at 500 eV (PAW, Γ point, dipole correction) then relaxed it for up to 12 steps, towards 0.12 eV/Å. Atoms tagged 0 stayed where the potentials put them, and those tagged 2 moved as one body. The undoped stacks' and crystalline oxides' values were calculated beforehand in the DFT code, with the same PAW files. A threshold shift is the vacuum step of a blank, which is the same stack with a layer of HfO₂, less this stack's.", "check_against_measurements": "This method missed its check: for six elements, differences between mean shifts were 0.32 V off, where 0.25 was allowed and predicting no change gives 0.44. That supports a large change's direction, and not its size. The other quantities are unchecked. No measured shift was compared for W. Measured with Y alone, in other stacks: −0.14 V for 0.1 nm of its oxide, and −0.22 V for 0.7 nm (Zheng et al., IEEE Transactions on Electron Devices, 2022).", "limits": "There is no silicon channel, gate metal or fixed charge, and the layer was put at the interface by hand. The potentials have no explicit long-range electrostatics. PET-MAD's energies favour large dipoles more than r²SCAN's do, so it probably exaggerates differences between layers. The slab's free faces can set its gap. The melt's height is fixed by an assumed volume for each oxide, which the added thickness mostly repeats.", "note": "This is one small glass. Its step scatters from glass to glass by 0.6 to 1.2 V, depending on the layer, so only the mean of many is a prediction. A state's shares are as the DFT code divides it among the atoms, and another division would give other shares.", "zero_of_the_shifts": "The blank only adds HfO₂ to HfO₂, which should shift nothing, yet its vacuum step lies 0.26 ± 0.05 V from that of the stack with no layer, for an unknown cause. So the zero of these shifts is unsure by about that much, and those from the blank were mostly more negative than the measured ones.", "threshold_shift_of_all_cells_V": {"mean": -0.401, "standard_error": 0.072, "cells": 128, "mean_from_the_stack_with_no_layer": -0.137}, "r2SCAN": {"vacuum_step_hafnia_less_silica_eV": -2.05, "slab_gap_eV": 2.987, "highest_filled_state_shares": {"Si": 0.03, "O": 0.95, "Hf": 0.01, "Y": 0.01, "W": 0.01}, "lowest_empty_state_shares": {"Si": 0.01, "O": 0.39, "Hf": 0.04, "Y": 0.03, "W": 0.54}, "threshold_shift_V": -0.042, "largest_force_left_eV_per_angstrom": 0.044, "dopants": {"W": {"effective_coordination_number": 5.39, "oxygen_bond_angstrom": 1.897, "share_of_its_oxygens_on_Si": 0.25, "share_of_its_oxygens_on_Hf": 0.58}, "Y": {"effective_coordination_number": 5.58, "oxygen_bond_angstrom": 2.299, "share_of_its_oxygens_on_Si": 0.55, "share_of_its_oxygens_on_Hf": 0.61}}, "Si_O_Si_bridges": 38, "oxygens_on_one_Si": 20, "O_O_bonds": 0}, "structure_from_the_learned_potentials": {"cell_angstrom": [10.5, 10.5, 30.0], "elements": "Si O Si Si Si O O O O Si O O Si O O O O O Si O O Si O O Si Si O Si O Si O O O O Si O O Si O Si O O O Si Si O Si Si Si O Si O O O Si O O O O O O O O Si O O O O O Si O O O Hf Hf Hf Hf Hf Hf O Hf O Hf O O O O O Hf Hf O O O O Hf O O O Hf O O O O O Hf O O O O Hf Hf Hf Hf O O O O O O O O Hf O Hf O O O Hf O O O O Hf O O O O Hf O Hf O O Hf O O O Y Y O O W O W O Y Y O O O O O O O Y O Y O", "tags": "11110110001110111110001100100110001001000111100100111100011001000011011112122121111121212221122221111212121121221211221111211221112211222222122211111111111111111111111", "positions_angstrom": [[1.713, 7.829, 15.463], [5.318, 0.914, 13.83], [5.957, 6.326, 11.266], [2.603, 7.801, 9.727], [8.864, 7.868, 6.628], [8.761, 9.218, 17.498], [2.022, 7.217, 11.178], [5.533, 2.681, 6.965], [7.373, 4.471, 6.325], [2.384, 2.802, 9.181], [2.528, 6.915, 16.544], [9.182, 3.901, 10.582], [3.072, 3.74, 13.613], [10.433, 10.126, 8.856], [2.777, 0.452, 13.109], [9.201, 1.394, 10.106], [8.738, 8.31, 10.763], [3.128, 1.571, 9.886], [7.846, 7.537, 9.686], [9.747, 3.645, 5.677], [7.304, 3.575, 8.77], [9.928, 2.061, 6.057], [7.296, 5.981, 12.174], [1.761, 7.376, 13.904], [4.35, 5.27, 9.085], [6.373, 3.944, 7.476], [3.297, 9.311, 9.781], [0.784, 9.171, 7.844], [3.167, 4.187, 8.966], [1.524, 6.431, 12.567], [10.418, 6.163, 12.534], [6.188, 0.344, 5.947], [8.029, 0.079, 7.792], [1.421, 7.861, 8.53], [10.152, 2.551, 10.786], [2.064, 2.247, 7.718], [4.922, 0.519, 8.299], [8.547, 1.193, 14.612], [10.311, 8.581, 6.707], [8.949, 4.845, 6.458], [3.718, 6.763, 9.165], [8.054, 2.686, 14.041], [6.462, 8.474, 13.148], [8.501, 4.536, 9.27], [4.085, 0.268, 9.756], [1.906, 10.106, 7.161], [2.13, 1.106, 6.584], [10.232, 8.644, 17.433], [5.07, 1.144, 6.799], [5.334, 5.141, 7.817], [5.375, 7.358, 13.693], [5.948, 6.074, 14.508], [4.806, 0.459, 11.234], [8.016, 5.934, 9.767], [7.746, 10.481, 6.186], [3.649, 1.097, 6.001], [9.071, 6.394, 5.953], [5.272, 5.093, 10.428], [8.16, 10.329, 13.762], [9.815, 1.931, 7.686], [0.899, 1.515, 5.586], [4.67, 8.325, 14.788], [9.45, 4.824, 8.015], [9.256, 0.728, 8.625], [8.181, 7.773, 8.113], [7.981, 8.925, 5.747], [4.747, 6.778, 12.313], [2.446, 9.256, 15.724], [8.751, 1.072, 5.469], [4.164, 1.086, 12.647], [6.284, 7.577, 10.224], [0.997, 2.964, 9.987], [1.82, 7.08, 20.843], [7.094, 9.156, 24.102], [5.634, 5.474, 18.417], [8.844, 6.572, 23.003], [5.342, 1.32, 23.0], [3.65, 2.987, 20.608], [5.342, 6.569, 23.004], [0.157, 1.778, 18.948], [6.919, 2.989, 20.391], [7.496, 8.093, 15.399], [6.339, 9.883, 14.756], [3.645, 1.697, 19.074], [1.841, 10.451, 24.471], [8.809, 2.287, 20.832], [0.097, 5.163, 22.524], [0.032, 7.551, 18.72], [0.093, 9.159, 24.102], [1.842, 6.57, 23.007], [0.089, 10.412, 22.518], [2.1, 4.12, 20.107], [7.462, 4.539, 19.211], [3.591, 10.408, 22.516], [0.093, 3.906, 24.104], [7.094, 2.433, 22.712], [1.84, 2.757, 24.528], [6.858, 1.939, 18.697], [0.123, 8.481, 20.678], [5.256, 8.231, 21.107], [6.863, 6.972, 19.387], [8.844, 8.008, 24.53], [1.831, 1.715, 20.909], [5.342, 10.449, 24.473], [7.121, 8.595, 20.498], [0.094, 7.689, 22.712], [5.669, 7.013, 17.019], [3.91, 2.771, 12.611], [8.841, 10.449, 24.477], [3.452, 8.321, 20.324], [8.844, 1.321, 23.002], [3.593, 9.156, 24.101], [1.859, 0.641, 18.898], [1.842, 8.01, 24.531], [5.143, 4.254, 20.117], [1.572, 4.162, 16.982], [7.095, 10.406, 22.517], [3.592, 7.682, 22.715], [8.953, 7.105, 20.922], [5.335, 9.964, 16.606], [2.271, 1.6, 16.904], [4.132, 8.288, 16.91], [0.092, 2.44, 22.71], [5.251, 0.702, 18.204], [8.547, 5.678, 14.642], [7.094, 7.683, 22.713], [8.84, 5.198, 24.474], [8.771, 6.033, 19.164], [3.839, 6.943, 18.915], [10.266, 4.752, 19.415], [5.343, 2.757, 24.527], [3.589, 5.156, 22.521], [0.239, 3.086, 20.442], [3.725, 9.602, 18.61], [7.09, 5.157, 22.519], [3.592, 2.434, 22.713], [5.341, 5.198, 24.476], [3.591, 3.905, 24.104], [8.844, 2.757, 24.53], [1.84, 1.322, 22.999], [3.886, 4.461, 17.704], [5.343, 8.008, 24.527], [7.093, 3.904, 24.102], [1.842, 5.2, 24.483], [5.377, 1.773, 20.982], [4.733, 2.199, 16.713], [1.898, 5.692, 18.586], [9.027, 4.377, 12.859], [2.356, 5.007, 12.882], [0.16, 7.974, 15.992], [3.035, 3.267, 16.48], [8.566, 6.368, 17.236], [7.367, 6.345, 15.826], [6.569, 9.975, 19.222], [8.671, 0.535, 18.607], [1.597, 0.68, 14.906], [1.747, 9.604, 20.29], [0.699, 9.902, 17.805], [4.073, 4.082, 14.93], [7.353, 1.04, 15.802], [10.293, 2.594, 12.358], [2.105, 2.882, 14.653], [6.573, 4.693, 16.669], [8.547, 7.883, 12.82], [9.043, 9.644, 20.308], [6.15, 2.994, 15.271], [10.033, 1.102, 15.159]]}, "structure_after_r2SCAN": {"cell_angstrom": [10.5, 10.5, 30.0], "elements": "Si O Si Si Si O O O O Si O O Si O O O O O Si O O Si O O Si Si O Si O Si O O O O Si O O Si O Si O O O Si Si O Si Si Si O Si O O O Si O O O O O O O O Si O O O O O Si O O O Hf Hf Hf Hf Hf Hf O Hf O Hf O O O O O Hf Hf O O O O Hf O O O Hf O O O O O Hf O O O O Hf Hf Hf Hf O O O O O O O O Hf O Hf O O O Hf O O O O Hf O O O O Hf O Hf O O Hf O O O Y Y O O W O W O Y Y O O O O O O O Y O Y O", "tags": "11110110001110111110001100100110001001000111100100111100011001000011011112122121111121212221122221111212121121221211221111211221112211222222122211111111111111111111111", "positions_angstrom": [[1.71, 8.124, 15.222], [5.36, 1.226, 13.658], [5.922, 6.391, 11.177], [2.635, 7.851, 9.662], [8.864, 7.868, 6.628], [8.709, 9.45, 17.153], [1.988, 7.366, 11.081], [5.533, 2.681, 6.965], [7.373, 4.471, 6.325], [2.384, 2.802, 9.181], [2.506, 7.233, 16.328], [9.188, 3.871, 10.558], [3.083, 3.949, 13.363], [10.433, 10.126, 8.856], [2.811, 0.682, 12.943], [9.206, 1.378, 10.115], [8.701, 8.379, 10.729], [3.11, 1.564, 9.884], [7.863, 7.543, 9.666], [9.747, 3.645, 5.677], [7.304, 3.575, 8.77], [9.928, 2.061, 6.057], [7.234, 6.076, 12.107], [1.798, 7.57, 13.711], [4.35, 5.27, 9.085], [6.373, 3.944, 7.476], [3.336, 9.341, 9.744], [0.784, 9.171, 7.844], [3.167, 4.187, 8.966], [1.499, 6.598, 12.426], [10.405, 6.316, 12.438], [6.188, 0.344, 5.947], [8.029, 0.079, 7.792], [1.421, 7.861, 8.53], [10.16, 2.531, 10.79], [2.064, 2.247, 7.718], [4.922, 0.519, 8.299], [8.542, 1.452, 14.522], [10.311, 8.581, 6.707], [8.949, 4.845, 6.458], [3.718, 6.763, 9.165], [8.063, 2.935, 13.939], [6.427, 8.739, 12.895], [8.505, 4.54, 9.264], [4.105, 0.293, 9.729], [1.906, 10.106, 7.161], [2.13, 1.106, 6.584], [10.201, 8.936, 17.112], [5.07, 1.144, 6.799], [5.334, 5.141, 7.817], [5.325, 7.652, 13.455], [5.886, 6.384, 14.306], [4.882, 0.561, 11.157], [8.117, 5.951, 9.808], [7.746, 10.481, 6.186], [3.649, 1.097, 6.001], [9.071, 6.394, 5.953], [5.261, 5.095, 10.429], [8.187, 10.621, 13.633], [9.815, 1.931, 7.686], [0.899, 1.515, 5.586], [4.629, 8.626, 14.543], [9.45, 4.824, 8.015], [9.256, 0.728, 8.625], [8.181, 7.773, 8.113], [7.981, 8.925, 5.747], [4.695, 6.981, 12.125], [2.414, 9.561, 15.466], [8.751, 1.072, 5.469], [4.198, 1.303, 12.48], [6.276, 7.563, 10.075], [1.0, 2.965, 9.994], [1.827, 7.431, 20.485], [7.109, 9.538, 23.725], [5.617, 5.808, 18.156], [8.859, 6.954, 22.626], [5.357, 1.702, 22.623], [3.657, 3.324, 20.234], [5.357, 6.952, 22.627], [0.152, 2.135, 18.583], [6.943, 3.294, 20.018], [7.504, 8.351, 15.092], [6.343, 10.144, 14.524], [3.627, 2.028, 18.726], [1.856, 10.833, 24.094], [8.826, 2.652, 20.506], [0.112, 5.545, 22.147], [0.046, 7.865, 18.382], [0.108, 9.541, 23.726], [1.857, 6.952, 22.63], [0.104, 10.795, 22.142], [2.098, 4.459, 19.798], [7.468, 4.881, 18.907], [3.606, 10.79, 22.139], [0.108, 4.288, 23.728], [7.109, 2.815, 22.336], [1.855, 3.139, 24.151], [6.876, 2.288, 18.324], [0.12, 8.87, 20.308], [5.283, 8.653, 20.751], [6.867, 7.306, 19.091], [8.859, 8.39, 24.153], [1.831, 2.055, 20.542], [5.357, 10.831, 24.096], [7.155, 8.978, 20.119], [0.109, 8.071, 22.335], [5.693, 7.343, 16.754], [3.937, 2.983, 12.38], [8.856, 10.831, 24.1], [3.462, 8.678, 20.007], [8.859, 1.703, 22.625], [3.608, 9.538, 23.724], [1.832, 0.981, 18.565], [1.858, 8.392, 24.154], [5.165, 4.588, 19.83], [1.549, 4.469, 16.675], [7.11, 10.788, 22.14], [3.607, 8.065, 22.338], [8.969, 7.494, 20.568], [5.308, 10.259, 16.322], [2.234, 1.89, 16.61], [4.133, 8.596, 16.654], [0.107, 2.823, 22.333], [5.254, 1.034, 17.888], [8.496, 5.928, 14.399], [7.109, 8.065, 22.336], [8.855, 5.581, 24.097], [8.775, 6.364, 18.852], [3.873, 7.27, 18.626], [10.273, 5.092, 19.081], [5.358, 3.139, 24.15], [3.604, 5.538, 22.144], [0.235, 3.42, 20.08], [3.72, 9.932, 18.303], [7.105, 5.539, 22.142], [3.607, 2.816, 22.336], [5.356, 5.58, 24.1], [3.606, 4.287, 23.727], [8.859, 3.139, 24.153], [1.855, 1.704, 22.622], [3.875, 4.747, 17.44], [5.358, 8.39, 24.15], [7.108, 4.287, 23.725], [1.858, 5.582, 24.106], [5.381, 2.085, 20.599], [4.704, 2.493, 16.42], [1.882, 6.036, 18.3], [9.062, 4.53, 12.734], [2.337, 5.183, 12.643], [0.139, 8.282, 15.667], [3.011, 3.565, 16.216], [8.577, 6.664, 16.94], [7.319, 6.613, 15.582], [6.604, 10.32, 18.827], [8.7, 0.881, 18.029], [1.514, 0.968, 14.642], [1.765, 9.959, 19.971], [0.61, 10.231, 17.513], [4.048, 4.372, 14.673], [7.329, 1.293, 15.685], [10.307, 2.606, 12.366], [2.1, 3.123, 14.394], [6.533, 4.994, 16.416], [8.521, 7.989, 12.778], [9.072, 10.028, 19.884], [6.124, 3.268, 15.014], [9.967, 1.379, 15.221]]}, "run_times": ["melt and quench of 2 cells with the learned potential PET-MAD, 64 runs (167 atoms): 2,083 to 6,681 s each on 4 vCPUs (AMD EPYC, Intel Xeon).", "r²SCAN relaxation, 128 runs (167 atoms): 107 to 625 s each on 16 vCPUs (AMD EPYC, Intel Xeon).", "HSE06 single point, 4 runs (167 atoms): 434 to 575 s each on 16 vCPUs (AMD EPYC)."]}